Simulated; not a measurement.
{"material": "amorphous SiO₂/largely crystalline HfO₂ with an oxide layer of 75% Pm and 25% Eu", "family": "dipole layers between amorphous silica and largely crystalline hafnia", "design": {"dopant": "Eu", "codopant": "Pm", "share": 75}, "added_cations_1e14_per_cm2": {"Eu": 1.81, "Pm": 5.44}, "method": "Learned potentials made this structure. NEP89 quenched the two films, and PET-MAD relaxed them, and then, with every mass set to 25 u, melted the middle of the stack at 5000 K, held it at 3200 K for 4.5 ps, cooled it to 1400 K in 9 ps and then to 100 K, and relaxed it. r²SCAN in VASP at 420 eV (PAW, Γ point, dipole correction) then relaxed it for up to 12 steps, towards 0.12 eV/Å. Atoms tagged 0 stayed where the potentials put them, and those tagged 2 moved as one body. A threshold shift is the vacuum step of a blank, which is the same stack with a layer of HfO₂, less this stack's. The learned potential is poor for open 4f shells, so it melted Y in place of Eu, and only the DFT relaxation tells the two apart. There Eu is trivalent, with its 4f electrons held in the core, so their levels are left out of the gap. The learned potential is poor for open 4f shells, so it melted La in place of Pm, and only the DFT relaxation tells the two apart. There Pm is trivalent, with its 4f electrons held in the core, so their levels are left out of the gap. Our DFT code has no PAW file of Eu, Gd or Yb with 4f in the core, so VASP calculated these cells. The undoped ones are our DFT code's.", "check_against_measurements": "This method missed its check: for six elements, differences between mean shifts were 0.32 V off, where 0.25 was allowed and predicting no change gives 0.44. That supports a large change's direction, and not its size. The other quantities are unchecked. No measured shift was compared for Eu. No measured shift was compared for Pm.", "limits": "There is no silicon channel, gate metal or fixed charge, and the layer was put at the interface by hand. The potentials have no explicit long-range electrostatics. PET-MAD's energies favour large dipoles more than r²SCAN's do, so it probably exaggerates differences between layers. The slab's free faces can set its gap. The melt's height is fixed by an assumed volume for each oxide, which the added thickness mostly repeats.", "note": "This is one small glass. Its step scatters from glass to glass by 0.6 to 1.2 V, depending on the layer, so only the mean of many is a prediction. A state's shares are of its weight inside VASP's PAW spheres, and another division would give other shares.", "caution": "Some of these results are doubtful; see the notes after them.", "zero_of_the_shifts": "The blank only adds HfO₂ to HfO₂, which should shift nothing, yet its vacuum step lies 0.26 ± 0.05 V from that of the stack with no layer, for an unknown cause. So the zero of these shifts is unsure by about that much, and those from the blank were mostly more negative than the measured ones.", "threshold_shift_of_all_cells_V": {"mean": -0.5, "standard_error": 0.063, "cells": 128, "mean_from_the_stack_with_no_layer": -0.236}, "r2SCAN": {"vacuum_step_hafnia_less_silica_eV": -1.303, "slab_gap_eV": 4.119, "highest_filled_state_shares": {"O": 0.9, "Si": 0.0, "Hf": 0.03, "Pm": 0.03, "Eu": 0.04}, "lowest_empty_state_shares": {"O": 0.15, "Si": 0.0, "Hf": 0.85, "Pm": 0.0, "Eu": 0.0}, "threshold_shift_V": -0.158, "largest_force_left_eV_per_angstrom": 0.203, "dopants": {"Eu": {"effective_coordination_number": 5.62, "oxygen_bond_angstrom": 2.297, "share_of_its_oxygens_on_Si": 0.25, "share_of_its_oxygens_on_Hf": 0.58}, "Pm": {"effective_coordination_number": 4.28, "oxygen_bond_angstrom": 2.306, "share_of_its_oxygens_on_Si": 0.41, "share_of_its_oxygens_on_Hf": 0.45}}, "Si_O_Si_bridges": 44, "oxygens_on_one_Si": 8, "O_O_bonds": 0}, "structure_from_the_learned_potentials": {"cell_angstrom": [10.5, 10.5, 29.0], "elements": "O Si O O O O O O O O O O O Si Si Si O O Si Si O O O O Si Si O Si Si O Si O Si O O O O Si O Si Si O O O Si O O O O O Si O O O O O O O Si O Si O Si O O Si Si Si Si O O O Hf O O Hf Hf O O O O O O O O O O O O Hf O O O Hf O Hf O O O O O O Hf O Hf O O Hf Hf Hf O O Hf O O O Hf Hf O O O O Hf O Hf Hf O Hf O Hf O Hf O O Hf Hf O O O Hf O O O Hf O Pm O Eu O Pm O O Pm Pm O Eu O O O O O Pm O Pm", "tags": "01100111000100001100110111110001100100111000001010010110000111100011001111121122222111212221111211212221112211212222112211212122112221122211121211111111111111111111", "positions_angstrom": [[9.02, 7.674, 5.925], [10.085, 7.694, 11.318], [3.231, 6.205, 10.438], [6.569, 7.898, 8.535], [5.704, 0.952, 7.576], [2.939, 8.056, 12.238], [8.218, 2.356, 10.479], [2.595, 1.899, 9.294], [7.184, 9.766, 5.987], [5.627, 4.313, 5.359], [6.888, 3.154, 7.243], [4.368, 3.706, 13.729], [9.786, 10.264, 5.884], [10.114, 6.482, 6.263], [3.222, 9.884, 6.205], [6.782, 3.162, 5.615], [0.452, 2.419, 10.552], [4.908, 6.186, 12.524], [4.653, 4.762, 6.624], [9.652, 3.538, 5.899], [5.796, 6.02, 10.253], [0.724, 6.916, 10.385], [3.261, 10.345, 7.757], [5.723, 2.647, 9.628], [6.222, 5.518, 11.716], [1.872, 6.166, 9.55], [2.185, 9.948, 10.166], [2.932, 3.825, 13.067], [9.175, 4.836, 8.521], [6.327, 1.685, 5.125], [5.993, 0.391, 6.052], [7.154, 9.828, 10.24], [3.094, 9.602, 11.544], [0.166, 2.249, 5.758], [3.303, 5.57, 6.2], [2.506, 5.488, 12.925], [5.41, 5.811, 7.59], [2.508, 6.942, 6.617], [4.632, 9.749, 11.082], [6.651, 2.515, 10.942], [7.842, 8.696, 9.3], [2.224, 7.022, 8.209], [3.272, 8.268, 6.124], [9.987, 6.098, 7.855], [8.67, 9.215, 6.415], [1.891, 0.118, 5.584], [8.771, 7.776, 10.287], [4.352, 3.371, 7.461], [6.253, 1.219, 11.795], [10.084, 5.055, 5.452], [0.534, 0.724, 6.287], [9.631, 4.526, 10.036], [1.067, 7.062, 5.905], [2.588, 0.057, 12.73], [6.436, 3.903, 11.759], [8.748, 9.251, 8.037], [8.274, 3.358, 5.043], [9.363, 3.619, 7.482], [5.638, 2.512, 8.05], [2.752, 3.303, 11.518], [6.176, 10.091, 11.54], [1.542, 9.578, 17.996], [9.537, 3.191, 10.928], [4.597, 10.316, 5.485], [0.81, 0.624, 7.916], [6.348, 6.304, 8.79], [1.925, 3.1, 10.137], [3.395, 6.508, 11.99], [2.168, 0.381, 8.806], [7.698, 5.417, 8.785], [6.54, 9.282, 12.86], [1.716, 4.518, 9.344], [0.146, 7.814, 18.257], [3.969, 5.94, 19.203], [7.15, 8.76, 20.308], [1.912, 0.829, 23.524], [2.057, 10.146, 19.79], [0.298, 5.106, 15.188], [3.661, 7.228, 23.956], [3.661, 10.035, 23.896], [7.16, 10.037, 23.904], [7.162, 1.978, 23.954], [3.661, 4.785, 23.902], [6.845, 0.619, 19.423], [9.147, 6.447, 18.106], [5.562, 6.304, 16.587], [8.901, 4.832, 21.948], [0.108, 8.17, 16.272], [8.91, 7.553, 22.14], [8.91, 0.831, 23.526], [5.41, 10.08, 21.943], [3.053, 5.385, 16.045], [1.687, 1.566, 19.331], [5.35, 9.673, 19.697], [0.148, 9.176, 20.178], [1.911, 6.08, 23.528], [9.537, 3.309, 12.516], [7.017, 5.997, 19.523], [8.9, 10.08, 21.942], [5.445, 3.344, 18.304], [7.159, 4.788, 23.91], [5.41, 4.832, 21.947], [5.412, 0.83, 23.528], [8.883, 3.754, 18.308], [5.492, 4.778, 19.858], [3.565, 8.881, 20.348], [3.661, 1.976, 23.954], [0.162, 3.416, 22.428], [0.134, 2.654, 18.541], [1.956, 5.327, 19.738], [1.909, 4.827, 21.946], [1.854, 3.069, 14.018], [3.663, 8.665, 22.425], [1.912, 2.301, 22.137], [5.411, 7.553, 22.143], [1.908, 10.076, 21.941], [3.779, 6.998, 17.256], [1.697, 3.831, 15.913], [0.159, 10.035, 23.894], [0.162, 7.228, 23.954], [3.991, 0.594, 19.046], [5.202, 8.454, 18.16], [0.162, 8.665, 22.424], [10.45, 9.207, 11.746], [7.161, 3.421, 22.431], [8.674, 10.072, 19.857], [7.163, 7.229, 23.957], [3.662, 3.416, 22.428], [1.89, 6.78, 18.185], [7.364, 2.333, 18.468], [0.163, 1.976, 23.953], [8.91, 6.082, 23.531], [5.414, 2.303, 22.142], [0.507, 2.303, 16.62], [8.97, 5.21, 19.743], [5.412, 6.081, 23.532], [8.911, 2.304, 22.14], [0.16, 4.786, 23.899], [7.521, 8.554, 15.811], [3.476, 2.474, 18.568], [3.619, 3.639, 20.296], [1.911, 7.55, 22.139], [0.165, 3.801, 20.269], [7.161, 8.67, 22.428], [9.254, 1.212, 18.835], [6.344, 7.476, 14.271], [7.447, 6.198, 12.45], [7.199, 7.422, 17.732], [7.332, 1.767, 16.614], [2.175, 0.025, 15.984], [0.271, 0.073, 14.763], [7.182, 3.534, 20.324], [8.857, 10.321, 16.133], [1.275, 7.145, 14.679], [1.847, 3.974, 18.207], [9.05, 5.082, 13.69], [10.064, 6.835, 12.73], [8.834, 9.079, 18.166], [3.163, 8.299, 15.827], [7.283, 5.124, 14.895], [3.284, 2.348, 16.581], [0.423, 0.706, 12.597], [0.22, 6.344, 20.024], [5.521, 4.013, 15.673]]}, "structure_after_r2SCAN": {"cell_angstrom": [10.5, 10.5, 29.0], "elements": "O Si O O O O O O O O O O O Si Si Si O O Si Si O O O O Si Si O Si Si O Si O Si O O O O Si O Si Si O O O Si O O O O O Si O O O O O O O Si O Si O Si O O Si Si Si Si O O O Hf O O Hf Hf O O O O O O O O O O O O Hf O O O Hf O Hf O O O O O O Hf O Hf O O Hf Hf Hf O O Hf O O O Hf Hf O O O O Hf O Hf Hf O Hf O Hf O Hf O O Hf Hf O O O Hf O O O Hf O Pm O Eu O Pm O O Pm Pm O Eu O O O O O Pm O Pm", "tags": "01100111000100001100110111110001100100111000001010010110000111100011001111121122222111212221111211212221112211212222112211212122112221122211121211111111111111111111", "positions_angstrom": [[9.02, 7.674, 5.925], [10.028, 7.737, 11.271], [3.188, 6.264, 10.432], [6.569, 7.898, 8.535], [5.704, 0.952, 7.576], [2.925, 8.164, 12.216], [8.166, 2.424, 10.342], [2.596, 1.917, 9.253], [7.184, 9.766, 5.987], [5.627, 4.313, 5.359], [6.888, 3.154, 7.243], [4.205, 3.797, 13.645], [9.786, 10.264, 5.884], [10.114, 6.482, 6.263], [3.222, 9.884, 6.205], [6.782, 3.162, 5.615], [0.423, 2.422, 10.466], [4.86, 6.274, 12.512], [4.653, 4.762, 6.624], [9.652, 3.538, 5.899], [5.724, 5.991, 10.216], [0.674, 6.96, 10.348], [3.261, 10.345, 7.757], [5.667, 2.671, 9.629], [6.161, 5.572, 11.694], [1.835, 6.192, 9.542], [2.12, 10.002, 10.185], [2.784, 3.941, 12.965], [9.175, 4.836, 8.521], [6.327, 1.685, 5.125], [5.993, 0.391, 6.052], [7.066, 9.921, 10.118], [3.034, 9.715, 11.566], [0.166, 2.249, 5.758], [3.303, 5.57, 6.2], [2.393, 5.607, 12.853], [5.41, 5.811, 7.59], [2.508, 6.942, 6.617], [4.547, 9.952, 11.064], [6.634, 2.578, 10.916], [7.8, 8.743, 9.275], [2.224, 7.022, 8.209], [3.272, 8.268, 6.124], [9.987, 6.098, 7.855], [8.67, 9.215, 6.415], [1.891, 0.118, 5.584], [8.708, 7.838, 10.278], [4.352, 3.371, 7.461], [6.299, 1.281, 11.794], [10.084, 5.055, 5.452], [0.534, 0.724, 6.287], [9.635, 4.561, 10.047], [1.067, 7.062, 5.905], [2.46, 0.152, 12.748], [6.444, 3.96, 11.758], [8.748, 9.251, 8.037], [8.274, 3.358, 5.043], [9.363, 3.619, 7.482], [5.638, 2.512, 8.05], [2.693, 3.38, 11.434], [6.128, 10.177, 11.445], [1.15, 10.02, 17.646], [9.502, 3.181, 10.86], [4.597, 10.316, 5.485], [0.81, 0.624, 7.916], [6.348, 6.304, 8.79], [1.897, 3.126, 10.056], [3.344, 6.608, 11.975], [2.168, 0.381, 8.806], [7.698, 5.417, 8.785], [6.515, 9.282, 12.682], [1.681, 4.552, 9.281], [-0.195, 8.24, 17.89], [3.621, 6.369, 18.855], [6.754, 9.193, 19.931], [1.506, 1.31, 23.169], [1.643, 10.581, 19.455], [0.078, 5.393, 15.063], [3.255, 7.708, 23.601], [3.255, 10.516, 23.542], [6.754, 10.517, 23.549], [6.757, 2.459, 23.6], [3.256, 5.266, 23.547], [6.446, 1.02, 19.052], [8.761, 6.923, 17.822], [5.246, 6.803, 16.194], [8.496, 5.313, 21.593], [-0.272, 8.461, 15.917], [8.505, 8.034, 21.786], [8.505, 1.312, 23.172], [5.004, 10.561, 21.588], [2.849, 5.645, 15.827], [1.292, 2.001, 19.046], [4.933, 10.125, 19.388], [-0.239, 9.619, 19.864], [1.506, 6.56, 23.174], [9.463, 3.194, 12.45], [6.646, 6.396, 19.235], [8.495, 10.561, 21.587], [5.083, 3.753, 17.935], [6.754, 5.268, 23.555], [5.005, 5.312, 21.592], [5.007, 1.311, 23.173], [8.513, 4.206, 17.992], [5.126, 5.183, 19.519], [3.15, 9.324, 20.024], [3.256, 2.456, 23.599], [-0.244, 3.897, 22.074], [-0.254, 3.093, 18.25], [1.586, 5.77, 19.385], [1.503, 5.308, 21.591], [1.624, 3.253, 13.856], [3.258, 9.146, 22.07], [1.506, 2.782, 21.782], [5.006, 8.033, 21.788], [1.503, 10.557, 21.586], [3.448, 7.405, 16.935], [1.439, 4.096, 15.706], [-0.246, 10.516, 23.539], [-0.243, 7.708, 23.599], [3.587, 1.028, 18.808], [4.715, 8.919, 17.847], [-0.244, 9.145, 22.069], [10.405, 9.238, 11.732], [6.756, 3.902, 22.076], [8.292, 10.516, 19.52], [6.757, 7.71, 23.602], [3.256, 3.897, 22.073], [1.532, 7.17, 17.805], [7.027, 2.732, 18.156], [-0.242, 2.457, 23.598], [8.504, 6.563, 23.177], [5.008, 2.784, 21.787], [0.128, 2.678, 16.362], [8.615, 5.665, 19.405], [5.007, 6.562, 23.177], [8.506, 2.785, 21.785], [-0.245, 5.267, 23.544], [7.213, 8.976, 15.548], [3.083, 2.86, 18.306], [3.25, 4.093, 19.963], [1.506, 8.031, 21.784], [-0.205, 4.287, 19.936], [6.755, 9.151, 22.073], [8.871, 1.753, 18.773], [6.368, 7.572, 14.104], [7.406, 6.299, 12.341], [6.816, 7.978, 17.527], [7.192, 2.039, 16.369], [1.91, 0.348, 15.661], [0.008, 0.419, 14.521], [6.757, 3.931, 19.993], [8.564, 10.678, 15.768], [0.989, 7.374, 14.485], [1.496, 4.364, 17.901], [8.871, 5.05, 13.63], [9.971, 6.866, 12.661], [8.576, 9.611, 17.805], [2.725, 8.652, 15.548], [7.027, 5.325, 14.776], [2.916, 2.589, 16.352], [0.345, 0.772, 12.407], [-0.12, 6.797, 19.662], [5.124, 4.497, 15.537]]}, "notes_on_the_results": {"known_limit": "Where our DFT code holds a lanthanide's 4f shell in the core, it uses pslibrary's PAW files with an added f projector. That projector was set by agreement with VASP, so a repeat in VASP isn't wholly independent. "}, "run_times": ["melt and quench of 2 cells with the learned potential PET-MAD, 64 runs (164 atoms): 1,916 to 7,999 s each on 4 vCPUs (AMD EPYC, Intel Xeon).", "r²SCAN relaxation in VASP, 128 runs (164 atoms): 861 to 7,116 s each on 16 vCPUs (AMD EPYC, Intel Xeon).", "HSE06 single point in VASP, 4 runs (164 atoms): 1,146 to 2,007 s each on 16 vCPUs (AMD EPYC)."]}